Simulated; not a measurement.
{"formula": "Nd2(C2O4)(HPO3)2·4H2O", "space_group": "P-1", "property": "Bader charges", "method": {"name": "r²SCAN, with Bader's analysis of the density", "program": "our DFT code", "known_error": "In our tests on ten compounds of lanthanides with 4f in the core, our DFT code's charge on the lanthanide was 0.03 to 0.08 e higher than VASP's, and no other element's differed by more."}, "notes": ["Sites are numbered by element in the order of the structure's list, and are given only where an element's atoms differ by 0.05 e or more.", "A Bader charge is not an oxidation state: in a salt it's usually smaller, and in an alloy it also counts how the atoms share the space.", "Our own script averages the atoms' charges, and gives any maximum of the density on a bond between two like atoms of a non-metal or metalloid to those atoms.", "The remaining notes are on the crystal's structure and ground state.", "Nd is calculated as trivalent, with its 4f electrons held in the core, so their moment and levels are left out. Its PAW file is pslibrary's, regenerated with an added f projector that was set by agreement with VASP.", "The gap in r²SCAN is usually too narrow, but the 4f levels that are left out, above all Pr's and Tb's, can really lie inside a wide gap, and make the real one narrower still."], "structure": {"cell": {"a": 6.652, "b": 7.042, "c": 7.626, "alpha": 110.03, "beta": 94.66, "gamma": 90.2}, "sites": [["Nd", "2i", 0.1308, 0.2245, 0.4358], ["H", "2i", 0.1745, 0.5182, 0.8327], ["H", "2i", 0.2862, 0.332, 0.8677], ["H", "2i", 0.386, 0.7137, 0.3024], ["H", "2i", 0.5565, 0.16, 0.9382], ["H", "2i", 0.5316, 0.7623, 0.87], ["C", "2i", 0.0676, 0.9115, 0.0011], ["P", "2i", 0.3282, 0.7476, 0.4824], ["O", "2i", 0.0606, 0.7609, 0.8528], ["O", "2i", 0.1743, 0.9316, 0.1495], ["O", "2i", 0.1811, 0.5742, 0.4705], ["O", "2i", 0.2016, 0.9389, 0.5384], ["O", "2i", 0.2054, 0.3759, 0.7755], ["O", "2i", 0.4384, 0.221, 0.9987], ["O", "2i", 0.4811, 0.2357, 0.3895]], "relaxed_in": "r²SCAN", "starting_structure": "a measured one from the Crystallography Open Database"}, "values": {"mean_charges_e": {"Nd": 2.36, "H": 0.39, "C": 1.76, "P": 3.67, "O": -1.39}, "charges_of_unlike_sites_e": {"H1": 0.64, "H2": 0.66, "H3": -0.58, "H4": 0.61, "H5": 0.62, "O1": -1.28, "O2": -1.28, "O3": -1.55, "O4": -1.55, "O5": -1.29, "O6": -1.23, "O7": -1.55}, "mean_basin_volumes_Å3": {"Nd": 16.0, "H": 3.6, "C": 5.0, "P": 3.7, "O": 17.3}}, "ground_state": {"method": "r²SCAN", "program": "our DFT code", "energy_above_hull_meV_per_atom": 114, "magnetic_order_without_4f_moments": "none"}, "run_times": {"this_property": ["Our DFT code, r²SCAN single point with Bader charges (30 atoms, 120 k-points): 23 s on 16 vCPUs (AMD EPYC)."]}}